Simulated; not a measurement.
{"formula": "C9H18N2O2", "space_group": "P-1", "property": "Bader charges", "method": {"name": "r²SCAN+rVV10, with Bader's analysis of the density", "program": "our DFT code", "known_error": "In our tests on over 100 crystals, our DFT code's and VASP's mean charges of an element differed by 0.01 e in the median, and by about 0.3 e at most, in perchlorates, where our DFT code's match a calculation with all the electrons."}, "notes": ["Sites are numbered by element in the order of the structure's list, and are given only where an element's atoms differ by 0.05 e or more.", "A Bader charge is not an oxidation state: in a salt it's usually smaller, and in an alloy it also counts how the atoms share the space.", "Our own script averages the atoms' charges, and gives any maximum of the density on a bond between two like atoms of a non-metal or metalloid to those atoms.", "The remaining notes are on the crystal's structure and ground state.", "In a crystal of molecules, the gap in r²SCAN+rVV10 was typically 35 to 45% narrower than by G₀W₀ in our tests."], "values": {"mean_charges_e": {"C": 0.43, "H": 0.07, "O": -1.26, "N": -1.33}, "charges_of_unlike_sites_e": {"C1": 0.03, "C2": -0.03, "C3": 1.5, "C4": 0.07, "C5": -0.01, "C6": -0.02, "C7": 1.99, "C8": 0.4, "C9": -0.02, "H1": 0.52, "H2": 0.01, "H3": 0.0, "H4": 0.0, "H5": 0.03, "H6": 0.04, "H7": 0.0, "H8": -0.01, "H9": 0.06, "H10": 0.04, "H11": 0.05, "H12": -0.01, "H13": 0.0, "H14": 0.0, "H15": -0.01, "H16": 0.02, "H17": 0.01, "H18": 0.51}, "mean_basin_volumes_Å3": {"C": 7.8, "H": 6.4, "O": 16.1, "N": 13.4}}, "structure": {"cell": {"a": 4.855, "b": 8.549, "c": 11.921, "alpha": 91.11, "beta": 93.38, "gamma": 91.57}, "sites": [["C", "2i", 0.0556, 0.3888, 0.294], ["C", "2i", 0.0707, 0.1082, 0.3576], ["C", "2i", 0.0934, 0.6614, 0.9089], ["C", "2i", 0.104, 0.7467, 0.6553], ["C", "2i", 0.1491, 0.3566, 0.1756], ["C", "2i", 0.203, 0.6954, 0.5416], ["C", "2i", 0.3091, 0.8515, 0.051], ["C", "2i", 0.3066, 0.2106, 0.8202], ["C", "2i", 0.4366, 0.2428, 0.7096], ["H", "2i", 0.0298, 0.1157, 0.055], ["H", "2i", 0.0709, 0.5071, 0.7078], ["H", "2i", 0.0455, 0.9861, 0.6045], ["H", "2i", 0.0271, 0.6605, 0.4841], ["H", "2i", 0.1387, 0.0646, 0.2774], ["H", "2i", 0.1267, 0.2824, 0.8293], ["H", "2i", 0.2383, 0.4178, 0.3497], ["H", "2i", 0.2549, 0.1349, 0.4129], ["H", "2i", 0.2721, 0.4567, 0.1489], ["H", "2i", 0.2791, 0.2547, 0.173], ["H", "2i", 0.2414, 0.0878, 0.8241], ["H", "2i", 0.2859, 0.7771, 0.7117], ["H", "2i", 0.29, 0.2154, 0.6385], ["H", "2i", 0.3158, 0.7902, 0.5026], ["H", "2i", 0.3377, 0.5952, 0.5489], ["H", "2i", 0.3824, 0.8285, 0.2988], ["H", "2i", 0.5009, 0.3659, 0.7052], ["H", "2i", 0.5046, 0.6454, 0.0448], ["O", "2i", 0.2555, 0.5551, 0.9256], ["O", "2i", 0.2868, 0.9831, 0.0945], ["N", "2i", 0.1183, 0.8031, 0.9639], ["N", "2i", 0.5032, 0.7521, 0.0838]], "relaxed_in": "r²SCAN+rVV10", "starting_structure": "a measured one from the Crystallography Open Database"}, "ground_state": {"method": "r²SCAN+rVV10", "program": "our DFT code", "energy_above_hull_meV_per_atom": 70, "magnetic_order": "none"}, "notes_on_the_results": {"notes": ["The remaining notes are on the crystal's structure and ground state.", "Its volume ends 6% smaller than in the measured structure from which it began. The calculation leaves out thermal and zero-point expansion."]}, "run_times": {"this_property": ["Our DFT code, r²SCAN+rVV10 single point with Bader charges (62 atoms, 96 k-points): 33 s on 16 vCPUs (AMD EPYC)."]}}